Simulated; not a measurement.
{"formula": "Rb2KCoF6", "space_group": "C2/m", "property": "surface energy and band edges", "of": {"face": "(1 1 -1)", "terminations": ["F, with KCoF2 at 0.20 Å beneath it as cut", "F, with 2 Rb at 0.30 Å beneath it as cut"]}, "method": {"name": "r²SCAN+U (U = 2.3 eV on Co) on a slab", "program": "dft"}, "notes": ["The cut breaks 20.5 Rb–F (2.88 to 3.40 Å), 2.6 Co–F (1.91 Å) and 2.6 K–F (2.52 Å) bonds per nm², for the two new faces together.", "The slab's two sides differ, so its energy and stress are their means, and any pair of numbers is in the order of the terminations.", "In the slab's middle, the orbitals that have a U started from the crystal's own filling. Near its faces they went on from a thinner slab's, which had started from that too. The free atoms were slightly shaken. The outer ions' other fillings weren't searched, and one may lie lower.", "The slab is bare and stoichiometric. A learned potential (PET-OMat) chose its cut and starting positions, from which r²SCAN+U relaxed it, with its middle held.", "The remaining notes are on the crystal's structure and ground state.", "In our tests on five chlorides and bromides, the gap in r²SCAN with a U was up to 1.5 eV too narrow. We have tested no fluoride, whose gap may be several eV too narrow.", "r²SCAN+U can choose the wrong magnetic order, or give one to a crystal that really has none.", "With a U, an order of the d orbitals can distort a crystal far more than it really does."], "caution": "Some of these results are doubtful; see the notes after them.", "values": {"mean_surface_energy_J_per_m2": null, "ionisation_energy_eV": null, "electron_affinity_eV": null}, "structure": {"cell": {"a": 10.757, "b": 6.196, "c": 6.255, "beta": 124.67}, "sites": [["Rb", "4i", 0.2477, 0, 0.7454], ["K", "2a", 0, 0, 0], ["Co", "2d", 0, 0.5, 0.5], ["F", "4i", 0.2831, 0, 0.2382], ["F", "8j", 0.0243, 0.2792, 0.3137]], "relaxed_in": "r²SCAN+U (U = 2.3 eV on Co)", "starting_structure": "a calculated one from the Materials Project", "slab": {"atoms": 100, "thickness_A": 22.0, "surface_cell": {"a": 6.28, "b": 12.41, "gamma": 90.3}}}, "ground_state": {"method": "r²SCAN+U", "program": "dft", "energy_above_hull_meV_per_atom": 0, "magnetic_order": "antiferromagnetic"}, "notes_on_the_results": {"notes": ["The slab, or the cell that it's set against, may not have kept the crystal's state of spins and orbitals. So its figures are unreliable, and none is given as a value.", "The remaining notes are on the crystal's structure and ground state.", "The crystal's relaxation began in space group Fm-3m with 10 atoms in the primitive cell, and didn't keep that symmetry.", "Against the structure on which the magnetic orders were first compared, the lowest one's relaxation strains the crystal by up to 1.1% and shifts atoms by up to 0.28 Å."], "on_the_method": {"known_error": "None applies, since it gives no value."}}, "run_times": {"this_property": ["The learned potential PET-OMat, first guess at the structure, which DFT may not use (20 atoms): 9 s on 4 vCPUs (Intel Xeon).", "The learned potential PET-OMat, screening and relaxations of candidate slabs, 3 runs (at most 96 atoms): from 1.9 min (1 face) to 9.4 min (12 faces) on 16 vCPUs (AMD EPYC), summing to 16 min.", "r²SCAN+U single point, 9 runs (spin-polarised): from 12 s (20 atoms, 40 k-points) to 5.2 min (100 atoms, 8 k-points, cell with vacuum) on 16 vCPUs, summing to 12 min.", "r²SCAN+U relaxation in a fixed cell, 8 runs (spin-polarised): from 25 s (20 atoms, 40 k-points, 5 steps) to 11 min (60 atoms, 6 k-points, cell with vacuum, 22 steps) on 16 vCPUs (AMD EPYC), summing to 30 min.", "r²SCAN+U single point with band energies (100 atoms, 8 k-points, bands at 17 k-points, spin-polarised, cell with vacuum): 4.4 min on 16 vCPUs (AMD EPYC).", "r²SCAN+U single point with band energies (20 atoms, 24 k-points, bands at 1 k-point, spin-polarised): 13 s on 4 vCPUs (AMD EPYC).", "HSE06 single point with band energies (20 atoms, 24 k-points, bands at 1 k-point, spin-polarised): 58 s on 16 vCPUs (Intel Xeon).", "Together these used 17 vCPU-hours.", "These runs were for 4 cuts of its faces together."]}}